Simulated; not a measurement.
{"formula": "NdP3O9", "space_group": "C222_1", "property": "infrared spectrum", "method": {"name": "r²SCAN, from the harmonic vibrations at Γ and the Born charges", "program": "our DFT code", "known_error": "In our tests of r²SCAN on 200 measured infrared and Raman lines of 41 crystals, half of the frequencies were within 1.6% and nine in ten within 7%, soft ones worst, but no intensity was compared with a measurement; none of those tests used our PAW files with 4f in the core."}, "notes": ["By symmetry, the optical modes are 18A, seen in Raman spectra alone; and 20B1 + 19B2 + 18B3, seen in both Raman and infrared spectra.", "Only a few kinds of bond are examined in naming a mode's motion, so it may also stretch others.", "The lines are at their harmonic, transverse frequencies. Stability away from Γ wasn't calculated. Intensities are areas, averaged over directions and for a mole of the formula as it's written. A relative one has the largest as 100, and is null where symmetry forbids the line. Brackets give the direction of the field that is absorbed. Only the main shares of the kinetic energy are given.", "The remaining notes are on the crystal's structure and ground state.", "Nd is calculated as trivalent, with its 4f electrons held in the core, so their moment and levels are left out. Its PAW file is pslibrary's, regenerated with an added f projector that was set by agreement with VASP.", "The gap in r²SCAN is usually too narrow, but the 4f levels that are left out, above all Pr's and Tb's, can really lie inside a wide gap, and make the real one narrower still."], "caution": "The crystal's structure or ground state is in some doubt; see the notes after the results.", "values": {"infrared_active_lines": 57, "strongest_line_cm-1": 1281, "its_intensity_km_per_mol": 1637, "total_intensity_km_per_mol": 10594, "highest_polar_longitudinal_frequency_cm-1": 1365, "lines": [{"frequency_cm-1": 44, "symmetry": "B1 (∥ c)", "relative_intensity": 0, "raman_active": true, "kinetic_energy": "O 47%, Nd 32%, P 21%"}, {"frequency_cm-1": 44, "symmetry": "B2 (∥ b)", "relative_intensity": 0, "raman_active": true, "kinetic_energy": "O 92%"}, {"frequency_cm-1": 53, "symmetry": "B1 (∥ c)", "relative_intensity": 0, "raman_active": true, "kinetic_energy": "O 87%"}, {"frequency_cm-1": 63, "symmetry": "B3 (∥ a)", "relative_intensity": 0, "raman_active": true, "kinetic_energy": "O 70%, P 30%"}, {"frequency_cm-1": 85, "symmetry": "A", "relative_intensity": null, "raman_active": true, "kinetic_energy": "Nd 53%, O 31%, P 16%"}, {"frequency_cm-1": 92, "symmetry": "B1 (∥ c)", "relative_intensity": 1, "raman_active": true, "kinetic_energy": "O 66%, P 20%"}, {"frequency_cm-1": 108, "symmetry": "B2 (∥ b)", "relative_intensity": 0, "raman_active": true, "kinetic_energy": "Nd 75%, O 16%"}, {"frequency_cm-1": 108, "symmetry": "B1 (∥ c)", "relative_intensity": 2, "raman_active": true, "kinetic_energy": "Nd 41%, O 40%, P 19%"}, {"frequency_cm-1": 127, "symmetry": "B1 (∥ c)", "relative_intensity": 1, "raman_active": true, "kinetic_energy": "O 71%, Nd 17%"}, {"frequency_cm-1": 128, "symmetry": "B3 (∥ a)", "relative_intensity": 1, "raman_active": true, "kinetic_energy": "O 77%"}, {"frequency_cm-1": 144, "symmetry": "B2 (∥ b)", "relative_intensity": 2, "raman_active": true, "kinetic_energy": "O 56%, Nd 24%, P 20%"}, {"frequency_cm-1": 152, "symmetry": "A", "relative_intensity": null, "raman_active": true, "kinetic_energy": "O 55%, Nd 26%, P 19%"}, {"frequency_cm-1": 157, "symmetry": "A", "relative_intensity": null, "raman_active": true, "kinetic_energy": "O 89%"}, {"frequency_cm-1": 164, "symmetry": "B2 (∥ b)", "relative_intensity": 0, "raman_active": true, "kinetic_energy": "O 90%"}, {"frequency_cm-1": 170, "symmetry": "B3 (∥ a)", "relative_intensity": 10, "raman_active": true, "kinetic_energy": "O 60%, Nd 29%"}, {"frequency_cm-1": 198, "symmetry": "B1 (∥ c)", "relative_intensity": 0, "raman_active": true, "kinetic_energy": "O 58%, Nd 35%"}, {"frequency_cm-1": 207, "symmetry": "B2 (∥ b)", "relative_intensity": 11, "raman_active": true, "kinetic_energy": "O 59%, Nd 31%"}, {"frequency_cm-1": 220, "symmetry": "B1 (∥ c)", "relative_intensity": 10, "raman_active": true, "kinetic_energy": "O 74%"}, {"frequency_cm-1": 222, "symmetry": "B2 (∥ b)", "relative_intensity": 3, "raman_active": true, "kinetic_energy": "O 62%, Nd 22%, P 16%"}, {"frequency_cm-1": 224, "symmetry": "B3 (∥ a)", "relative_intensity": 12, "raman_active": true, "kinetic_energy": "O 79%, Nd 17%"}, {"frequency_cm-1": 232, "symmetry": "A", "relative_intensity": null, "raman_active": true, "kinetic_energy": "O 77%"}, {"frequency_cm-1": 244, "symmetry": "A", "relative_intensity": null, "raman_active": true, "kinetic_energy": "O 82%, P 16%"}, {"frequency_cm-1": 271, "symmetry": "B3 (∥ a)", "relative_intensity": 2, "raman_active": true, "kinetic_energy": "O 95%"}, {"frequency_cm-1": 274, "symmetry": "B1 (∥ c)", "relative_intensity": 0, "raman_active": true, "kinetic_energy": "O 87%"}, {"frequency_cm-1": 280, "symmetry": "B2 (∥ b)", "relative_intensity": 0, "raman_active": true, "kinetic_energy": "O 75%, P 24%"}, {"frequency_cm-1": 288, "symmetry": "A", "relative_intensity": null, "raman_active": true, "kinetic_energy": "O 91%"}, {"frequency_cm-1": 294, "symmetry": "B3 (∥ a)", "relative_intensity": 0, "raman_active": true, "kinetic_energy": "O 80%, P 20%"}, {"frequency_cm-1": 321, "symmetry": "B2 (∥ b)", "relative_intensity": 0, "raman_active": true, "kinetic_energy": "O 91%"}, {"frequency_cm-1": 339, "symmetry": "A", "relative_intensity": null, "raman_active": true, "kinetic_energy": "O 89%"}, {"frequency_cm-1": 342, "symmetry": "B3 (∥ a)", "relative_intensity": 0, "raman_active": true, "kinetic_energy": "O 86%"}, {"frequency_cm-1": 343, "symmetry": "B1 (∥ c)", "relative_intensity": 2, "raman_active": true, "kinetic_energy": "O 87%"}, {"frequency_cm-1": 354, "symmetry": "B3 (∥ a)", "relative_intensity": 0, "raman_active": true, "kinetic_energy": "O 91%"}, {"frequency_cm-1": 357, "symmetry": "A", "relative_intensity": null, "raman_active": true, "kinetic_energy": "O 86%"}, {"frequency_cm-1": 366, "symmetry": "B2 (∥ b)", "relative_intensity": 0, "raman_active": true, "kinetic_energy": "O 91%"}, {"frequency_cm-1": 380, "symmetry": "B1 (∥ c)", "relative_intensity": 0, "raman_active": true, "kinetic_energy": "O 87%"}, {"frequency_cm-1": 403, "symmetry": "B2 (∥ b)", "relative_intensity": 0, "raman_active": true, "kinetic_energy": "O 85%"}, {"frequency_cm-1": 434, "symmetry": "A", "relative_intensity": null, "raman_active": true, "kinetic_energy": "O 96%"}, {"frequency_cm-1": 450, "symmetry": "B1 (∥ c)", "relative_intensity": 16, "raman_active": true, "kinetic_energy": "O 57%, P 43%"}, {"frequency_cm-1": 461, "symmetry": "B1 (∥ c)", "relative_intensity": 0, "raman_active": true, "kinetic_energy": "O 63%, P 36%"}, {"frequency_cm-1": 461, "symmetry": "B2 (∥ b)", "relative_intensity": 25, "raman_active": true, "kinetic_energy": "O 59%, P 41%"}, {"frequency_cm-1": 464, "symmetry": "A", "relative_intensity": null, "raman_active": true, "kinetic_energy": "O 79%, P 20%"}, {"frequency_cm-1": 467, "symmetry": "B3 (∥ a)", "relative_intensity": 5, "raman_active": true, "kinetic_energy": "O 79%, P 21%"}, {"frequency_cm-1": 491, "symmetry": "B1 (∥ c)", "relative_intensity": 4, "raman_active": true, "kinetic_energy": "O 65%, P 34%"}, {"frequency_cm-1": 497, "symmetry": "B3 (∥ a)", "relative_intensity": 7, "raman_active": true, "kinetic_energy": "O 76%, P 24%"}, {"frequency_cm-1": 517, "symmetry": "B3 (∥ a)", "relative_intensity": 19, "raman_active": true, "kinetic_energy": "O 67%, P 32%"}, {"frequency_cm-1": 527, "symmetry": "B2 (∥ b)", "relative_intensity": 0, "raman_active": true, "kinetic_energy": "O 69%, P 31%"}, {"frequency_cm-1": 530, "symmetry": "A", "relative_intensity": null, "raman_active": true, "kinetic_energy": "O 76%, P 24%"}, {"frequency_cm-1": 555, "symmetry": "B2 (∥ b)", "relative_intensity": 6, "raman_active": true, "kinetic_energy": "O 72%, P 27%"}, {"frequency_cm-1": 557, "symmetry": "B3 (∥ a)", "relative_intensity": 7, "raman_active": true, "kinetic_energy": "O 76%, P 24%"}, {"frequency_cm-1": 557, "symmetry": "A", "relative_intensity": null, "raman_active": true, "kinetic_energy": "O 73%, P 27%"}, {"frequency_cm-1": 566, "symmetry": "B1 (∥ c)", "relative_intensity": 9, "raman_active": true, "kinetic_energy": "O 74%, P 26%"}, {"frequency_cm-1": 677, "symmetry": "B3 (∥ a)", "relative_intensity": 1, "raman_active": true, "kinetic_energy": "P 54%, O 46%"}, {"frequency_cm-1": 683, "symmetry": "A", "relative_intensity": null, "raman_active": true, "kinetic_energy": "O 51%, P 49%"}, {"frequency_cm-1": 708, "symmetry": "B2 (∥ b)", "relative_intensity": 0, "raman_active": true, "kinetic_energy": "P 53%, O 47%"}, {"frequency_cm-1": 743, "symmetry": "A", "relative_intensity": null, "raman_active": true, "kinetic_energy": "P 63%, O 37%"}, {"frequency_cm-1": 765, "symmetry": "B1 (∥ c)", "relative_intensity": 16, "raman_active": true, "kinetic_energy": "P 62%, O 38%"}, {"frequency_cm-1": 806, "symmetry": "B2 (∥ b)", "relative_intensity": 2, "raman_active": true, "kinetic_energy": "P 68%, O 32%", "motion": "stretches P–O"}, {"frequency_cm-1": 941, "symmetry": "B1 (∥ c)", "relative_intensity": 31, "raman_active": true, "kinetic_energy": "O 87%", "motion": "stretches P–O"}, {"frequency_cm-1": 994, "symmetry": "B3 (∥ a)", "relative_intensity": 33, "raman_active": true, "kinetic_energy": "O 81%, P 19%", "motion": "stretches P–O"}, {"frequency_cm-1": 998, "symmetry": "B2 (∥ b)", "relative_intensity": 74, "raman_active": true, "kinetic_energy": "O 80%, P 20%", "motion": "stretches P–O"}, {"frequency_cm-1": 1050, "symmetry": "A", "relative_intensity": null, "raman_active": true, "kinetic_energy": "O 80%, P 20%", "motion": "stretches P–O"}, {"frequency_cm-1": 1051, "symmetry": "B1 (∥ c)", "relative_intensity": 28, "raman_active": true, "kinetic_energy": "O 78%, P 22%", "motion": "stretches P–O"}, {"frequency_cm-1": 1075, "symmetry": "B3 (∥ a)", "relative_intensity": 2, "raman_active": true, "kinetic_energy": "O 97%", "motion": "stretches P–O"}, {"frequency_cm-1": 1089, "symmetry": "A", "relative_intensity": null, "raman_active": true, "kinetic_energy": "O 82%, P 18%", "motion": "stretches P–O"}, {"frequency_cm-1": 1107, "symmetry": "B3 (∥ a)", "relative_intensity": 62, "raman_active": true, "kinetic_energy": "O 71%, P 29%", "motion": "stretches P–O"}, {"frequency_cm-1": 1131, "symmetry": "B1 (∥ c)", "relative_intensity": 11, "raman_active": true, "kinetic_energy": "O 82%, P 18%", "motion": "stretches P–O"}, {"frequency_cm-1": 1146, "symmetry": "B1 (∥ c)", "relative_intensity": 56, "raman_active": true, "kinetic_energy": "O 58%, P 42%", "motion": "stretches P–O"}, {"frequency_cm-1": 1158, "symmetry": "B3 (∥ a)", "relative_intensity": 9, "raman_active": true, "kinetic_energy": "O 77%, P 23%", "motion": "stretches P–O"}, {"frequency_cm-1": 1166, "symmetry": "B2 (∥ b)", "relative_intensity": 1, "raman_active": true, "kinetic_energy": "O 66%, P 34%", "motion": "stretches P–O"}, {"frequency_cm-1": 1175, "symmetry": "B2 (∥ b)", "relative_intensity": 2, "raman_active": true, "kinetic_energy": "O 67%, P 33%", "motion": "stretches P–O"}, {"frequency_cm-1": 1202, "symmetry": "A", "relative_intensity": null, "raman_active": true, "kinetic_energy": "O 71%, P 29%", "motion": "stretches P–O"}, {"frequency_cm-1": 1266, "symmetry": "B3 (∥ a)", "relative_intensity": 57, "raman_active": true, "kinetic_energy": "O 55%, P 45%", "motion": "stretches P–O"}, {"frequency_cm-1": 1273, "symmetry": "B1 (∥ c)", "relative_intensity": 1, "raman_active": true, "kinetic_energy": "O 55%, P 45%", "motion": "stretches P–O"}, {"frequency_cm-1": 1276, "symmetry": "A", "relative_intensity": null, "raman_active": true, "kinetic_energy": "O 55%, P 45%", "motion": "stretches P–O"}, {"frequency_cm-1": 1281, "symmetry": "B2 (∥ b)", "relative_intensity": 100, "raman_active": true, "kinetic_energy": "O 55%, P 45%", "motion": "stretches P–O"}]}, "structure": {"cell": {"a": 8.556, "b": 11.214, "c": 7.319}, "sites": [["Nd", "4a", 0.1235, 0, 0], ["P", "4a", 0.7485, 0, 0], ["P", "8c", 0.01, 0.3254, 0.4535], ["O", "4b", 0, 0.3763, 0.25], ["O", "8c", 0.0202, 0.1957, 0.0404], ["O", "8c", 0.1384, 0.3911, 0.9564], ["O", "8c", 0.1531, 0.02, 0.6677], ["O", "8c", 0.1546, 0.3732, 0.5374]], "relaxed_in": "r²SCAN", "starting_structure": "a measured one from the Crystallography Open Database"}, "ground_state": {"method": "r²SCAN", "program": "our DFT code", "energy_above_hull_meV_per_atom": 0, "magnetic_order_without_4f_moments": "none"}, "notes_on_the_results": {"notes": ["The Born charges, as means over directions and each element's atoms, are 4.26 for Nd, 3.73 for P and −1.72 for O. A line's dipole needn't follow from the mean Born charges, since their principal values run from −3.33 to −0.90 for O.", "The remaining notes are on the crystal's structure and ground state.", "Learned potentials relaxed some other structures of this formula and put them higher, and DFT didn't calculate them, so one may still be lower."]}, "run_times": {"this_property": ["Our DFT code, r²SCAN DFPT Γ-point phonons, permittivity and Born charges with their ground state (26 atoms, 32 k-points): 11 min on 16 vCPUs (AMD EPYC)."]}}